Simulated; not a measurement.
{"formula": "LiCaGe2", "space_group": "Pnma", "property": "plasma frequency and Fermi velocity", "method": {"name": "r²SCAN", "program": "The DFT code and BoltzTraP2 26.3.1", "known_error": "In our tests on 28 metals, its plasma frequencies missed the measured ones by 13% in the median and were mostly too high, most of all in the magnets Fe and FeSn, at 1.7 and 2.6 times the measured."}, "notes": ["BoltzTraP2 interpolated the bands from 120 irreducible k-points. The sums over the Fermi surface are at 300 K, without spin–orbit coupling. The plasma frequency is Drude's, unscreened. All electrons are taken to have one mean free path λ, which isn't calculated. Correlations that make electrons heavier are left out."], "values": {"plasma_frequency_eV": 2.78, "rms_fermi_velocity_1e5_m_per_s": 4.38, "resistivity_times_mean_free_path_1e-16_ohm_m2": 29.2, "lowest_plasma_frequency_eV": 2.05, "highest_plasma_frequency_eV": 3.77, "resistivity_times_mean_free_path_along_best_axis_1e-16_ohm_m2": 17.5, "resistivity_times_mean_free_path_along_worst_axis_1e-16_ohm_m2": 49.6}, "structure": {"cell": {"a": 8.03, "b": 3.907, "c": 10.704}, "sites": [["Li", "4c", 0.0065, 0.25, 0.1112], ["Ca", "4c", 0.3681, 0.25, 0.8642], ["Ge", "4c", 0.2721, 0.25, 0.5637], ["Ge", "4c", 0.3383, 0.25, 0.1783]], "relaxed_in": "r²SCAN", "starting_structure": "a measured one from the Crystallography Open Database"}, "ground_state": {"method": "r²SCAN", "program": "dft", "energy_above_hull_meV_per_atom": 0, "magnetic_order": "none"}, "notes_on_the_results": {"notes": ["The plasma frequency is 3.77 eV along b, 2.20 along a and 2.05 along c, with a root mean square of 2.78. On their own k-mesh, these sums have 0.32 states per eV and atom at the Fermi level.", "The resistivity times λ is 17.5 × 10⁻¹⁶ Ω m² along b, 39.3 along a and 49.6 along c, with a harmonic mean of 29.2."]}, "run_times": {"this_property": ["r²SCAN single point with band energies, 3 runs (16 atoms, 144 k-points): from 15 s (bands at 50 k-points) to 25 s (bands at 320 k-points) on 16 vCPUs (AMD EPYC), summing to 56 s.", "BoltzTraP2, band interpolation and Boltzmann transport, 2 runs (16 atoms, 5 bands): 5 s (50 irreducible k-points) and 5 s (120 irreducible k-points) on 4 vCPUs (Intel Xeon).", "Together these used 16 vCPU-minutes."]}}